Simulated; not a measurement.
{"formula": "Cs2Ba3Cu2Sb2S10", "space_group": "C2/m", "property": "point defect", "of": {"defect": "P on S's site", "site": ["S", "8j", 0.063, 0.1448, 0.7359]}, "method": {"name": "r²SCAN+rVV10 supercell at one k-point, searched from several starting structures in PBEsol, corrected for its size, and set against HSE06's band edges", "program": "VASP 6.6.1, with our DFT code for the band edges and the permittivity, and pydefect 0.10.1 for the correction", "known_error": "Twenty-four acceptors' levels were 0.26 eV from measured ones on average, and mostly too deep; formation energies were 0.5 eV off for Schottky and Frenkel pairs, nearly all in halides, and a like calculation of neutral oxygen vacancies was 0.8 eV off."}, "notes": ["Charges from +1 to −3 were calculated, in a supercell of 57 atoms whose images lie 9.9 Å apart. There, at one mean-value k-point, away from Γ, VASP relaxed 19 defect structures with PBEsol, and then, with r²SCAN+rVV10, the best at each charge that the defect held. A relaxation stops, often at its first step in the second functional, once it is predicted to gain under 4 meV more in the first or 8 meV in the second, and that gain is counted. One that runs out of steps may have up to 50 meV left. The size correction (after Kumagai and Oba) uses a static permittivity of 10.0 to 14.6 by axis. Of three sites it is on the one that is lowest at a charge of −1, by 0.22 and 0.92 eV in PBEsol. Its other charges were started only there, and on another site its levels may differ.", "The remaining notes are on the crystal's structure and ground state.", "r²SCAN+rVV10 puts Cu's and Ag's filled d levels too high, so such a compound's gap is typically 0.6 to 1.1 eV too narrow, and can close."], "caution": "Some of these results are doubtful; see the notes after them.", "values": {"host_band_gap_eV": 2.41, "stable_charges": [1, 0, -1, -2, -3], "transition_levels": [{"charges": "+1/0", "above_valence_band_eV": 0.48, "below_conduction_band_eV": 1.93}, {"charges": "0/-1", "above_valence_band_eV": 1.4, "below_conduction_band_eV": 1.01}, {"charges": "-1/-2", "above_valence_band_eV": 1.56, "below_conduction_band_eV": 0.85}, {"charges": "-2/-3", "above_valence_band_eV": 1.74, "below_conduction_band_eV": 0.67}], "formation_energy_with_fermi_level_at_valence_band_top_eV": {"+1": 1.71, "0": 2.18, "-1": 3.59, "-2": 5.15, "-3": 6.88}, "formation_energy_with_fermi_level_in_mid_gap_eV": 2.18, "growth_for_these_energies": {"favours_the_defect": "most", "chemical_potentials_from_elements_at_0_K_eV": {"P": -1.47, "S": -0.56}, "in_equilibrium_with": ["solid BaS from the Materials Project", "solid Cs₃SbS₄ from the Materials Project", "solid Ba₈Sb₆S₁₇ from the Materials Project", "solid CsCu₂S₂ (structure by analogy)", "solid CsBaPS₄ from the Materials Project"]}, "unpaired_electrons": {"+1": 0, "0": 1, "-1": 0, "-2": 1, "-3": 0}, "capture_of_a_carrier": {"charge_before": -1, "captures": "hole", "zero_phonon_line_eV": 1.4, "relaxation_energy_eV": 0.4, "mean_phonon_energy_meV": 26, "huang_rhys_factor": 15.6, "classical_barrier_to_nonradiative_capture_eV": 0.63, "emission_peak_if_radiative_eV": 1.0, "emission_width_at_300_K_eV": 0.35}}, "structure": {"cell": {"a": 16.109, "b": 7.41, "c": 9.362, "beta": 116.67}, "sites": [["Cs", "4i", 0.2888, 0, 0.0665], ["Ba", "2a", 0, 0, 0], ["Ba", "4i", 0.1655, 0, 0.5117], ["Cu", "4h", 0, 0.2923, 0.5], ["Sb", "4i", 0.4336, 0, 0.7772], ["S", "4i", 0.3844, 0, 0.4906], ["S", "8j", 0.063, 0.1448, 0.7359], ["S", "8j", 0.1677, 0.2554, 0.2267]], "relaxed_in": "r²SCAN+rVV10", "starting_structure": "a calculated one from the Open Quantum Materials Database"}, "ground_state": {"method": "r²SCAN+rVV10", "program": "our DFT code", "energy_above_hull_meV_per_atom": 0, "magnetic_order": "none"}, "notes_on_the_results": {"notes": ["Aligned by the mean electrostatic potential, HSE06's valence-band top lies 0.61 eV below r²SCAN+rVV10's, and its conduction-band bottom 0.24 eV above r²SCAN+rVV10's, whose gap is 1.57 eV with the supercell's settings. These values leave out spin–orbit coupling, which hardly changes the ground state's gap. Unless it is said below, a deep level stays put while those edges move, so its depth changes by that edge's shift.", "At a charge of −1, it has 1 S at 2.20 Å and 1 Cu at 2.26 Å, where S had 1 S at 2.15 Å and 1 Cu at 2.26 Å. At a charge of −2, with one unpaired electron and 75% of the atoms' spin on one P, one Cu and one S, it has 1 S at 2.11 Å and 1 Cu at 2.20 Å, where S had 1 S at 2.15 Å and 1 Cu at 2.26 Å. At a charge of 0, with one unpaired electron and 77% of the atoms' spin on one P, one Cu and one S, it has 1 S at 2.11 Å and 1 Cu at 2.21 Å, where S had 1 S at 2.15 Å and 1 Cu at 2.26 Å. At a charge of +1, it has 1 S at 2.06 Å and 1 Cu at 2.16 Å, where S had 1 S at 2.15 Å and 1 Cu at 2.26 Å. At a charge of −3, it has 1 S at 2.19 Å and 1 Cu at 2.26 Å, where S had 1 S at 2.15 Å and 1 Cu at 2.26 Å.", "At a charge of −1 the defect can capture a hole from the valence-band top, which frees 1.40 eV. The atoms then move, by 3.4 amu^½ Å in mass-weighted distance, and give 0.40 eV to phonons, so the emission peaks at 1.00 eV. Of that relaxation, 0.15 eV is the correction for the cell's size, mostly for the ions' polarisation beyond it. The motion and its forces are only those within the cell. By the forces that set off that motion, the phonons' mean energy is 26 meV, and so the Huang–Rhys factor is 16. That makes the band 0.24 eV wide at half its height in the cold, and 0.35 eV at 300 K. The two states' parabolas cross 0.63 eV up, which is the classical barrier to capture without light. Any error in HSE06's gap passes into these energies. Stiff modes rule the phonons' mean energy, so the Huang–Rhys factor is a lower bound. The hole is taken from its band's edge, though by this method it first traps itself in this crystal, by perhaps 0.16 eV, which would lower the zero-phonon line by as much. In our tests in GaN, this method's emission peaks were 0.15 to 0.9 eV too low.", "Not every starting structure settled in the search for a distortion that traps a hole at a charge of −3, so a lower state at a charge of −2 may have been missed.", "With the Fermi level less than 0.12 eV below the conduction-band bottom its energy is below zero, so it would form until it had pushed the Fermi level back.", "The level (+1/0) lies inside r²SCAN's own valence band, and would leave the gap if it moved with that edge to HSE06's. By this method, the last electron at a charge of −2 and −3 is bound hardly more deeply, if at all, than one that traps itself in the perfect crystal, which gains 0.77 eV with its self-interaction avoided. So it may belong or pass to the host, and those charges may not be stable. The charges −1 and −2 are stable by 0.09 eV at most, which is within this method's error, so they may not all be stable. Only the nearest neighbours are listed, so longer bonds may be left out. HSE06 often makes so wide a gap too narrow, by a few tenths of an eV or, in the widest, by over 2 eV, so levels may lie further from one edge or both than is given, and one just inside the true gap may be missed. The edges' error also passes into the formation energies of charged states, and of those with a shallow or localised carrier."]}, "run_times": {"this_property": ["Our DFT code, r²SCAN single point (19 atoms, 3×3×3 k-mesh): 12 s on 4 vCPUs (AMD EPYC).", "Our DFT code, r²SCAN single point (19 atoms, 100 k-points): 11 s on 16 vCPUs (AMD EPYC).", "Our DFT code, r²SCAN single point with band energies, 3 runs (19 atoms, 3×3×3 k-mesh): from 11 s (bands at 17 k-points) to 16 s (bands at 68 k-points) on 16 vCPUs (AMD EPYC), summing to 41 s.", "Our DFT code, HSE06 single point with band energies (19 atoms, 3×3×3 k-mesh, bands at 3 k-points): 3.1 min on 16 vCPUs (AMD EPYC).", "Our DFT code, r²SCAN single point with band energies (19 atoms, 36 k-points, bands at 4 k-points): 32 s on 4 vCPUs (Intel Xeon).", "Our DFT code, r²SCAN DFPT Γ-point phonons, permittivity and Born charges with their ground state (19 atoms, 36 k-points, further k-points of its own for the field's response): 64 s on 16 vCPUs (AMD EPYC).", "pydefect, finite-size charge corrections, 40 runs: 1 to 4 s each on 4 vCPUs, summing to 96 s.", "Its runs, timed or not, include those on the perfect crystal, and any on an element, but not those behind its hull of competing phases."]}}